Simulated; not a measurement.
{"formula": "ErRh2B2C", "space_group": "I4/mmm", "property": "orbital make-up of the electronic states", "method": {"name": "r²SCAN, with Löwdin's projections of the states", "program": "our DFT code", "known_error": "In our tests on 61 crystals, our DFT code and VASP agreed within 0.05 eV on a centre and 1 point on a share nine times in ten, but another choice of orbitals often changes a share by 10 to 60% of itself, and typically moves a centre by 0.1 eV, or by 0.3 for an early metal's d and 0.7 for a metal's p."}, "notes": ["Our DFT code projects the states on free atoms' orbitals, made orthogonal by Löwdin's method, and our own script averages over energy, so counts and shares are approximate.", "A shell's centre is the mean energy of the middle 80% of its filled states, over all its element's atoms, and its marks are the means around their 10% and 90% points. Its count includes its share of the bonds, so a formally empty shell has one too.", "Energies are from the Fermi level, and states are counted down to −12 eV, or −17 for Er 5d, B 2p and C 2p. A shell may have gaps between its marks, so its centre is a mean and needn't be a level. Weight in a distant band can pull a mark far out, and the centre too.", "Densities of states are of both spins, and are converged to about 5%, except beside narrow peaks and in dips. Those at the Fermi level are averaged over about 0.1 eV, so beside a steep edge they take in its tail.", "The rest of the states lies in shells that aren't named, such as most elements' outer s, or in no orbital, as between the atoms. Most metals' empty p shells aren't projected on, so their neighbours' counts and shares take in part of that weight.", "The d shell of Er is wide enough to take in part of the neighbours' states, so its weight in the filled states and at the Fermi level can be too high.", "The remaining notes are on the crystal's structure and ground state.", "Er is calculated as trivalent, with its 4f electrons held in the core, so their moment and levels are left out. Its PAW file is pslibrary's, regenerated with an added f projector that was set by agreement with VASP."], "structure": {"cell": {"a": 3.746, "c": 10.348}, "sites": [["Er", "2a", 0, 0, 0], ["Rh", "4d", 0, 0.5, 0.25], ["B", "4e", 0, 0, 0.356], ["C", "2b", 0, 0, 0.5]], "relaxed_in": "r²SCAN", "starting_structure": "a calculated one from the Materials Project"}, "values": {"filled_shells": {"Er 5d": {"electrons_per_atom": 1.7, "centre_eV": -3.35, "lower_mark_eV": -10.1, "upper_mark_eV": -0.6}, "Rh 4d": {"electrons_per_atom": 8.2, "centre_eV": -2.75, "lower_mark_eV": -5.7, "upper_mark_eV": -0.7}, "B 2p": {"electrons_per_atom": 2.4, "centre_eV": -4.65, "lower_mark_eV": -8.7, "upper_mark_eV": -1.7}, "C 2p": {"electrons_per_atom": 3.4, "centre_eV": -4.39, "lower_mark_eV": -9.2, "upper_mark_eV": -0.7}}, "states_at_the_fermi_level_per_eV_per_atom": 0.33, "mean_states_per_eV_per_atom_in_ranges_from_the_fermi_level": {"−1.5 to 0 eV": 0.77, "−0.3 to 0 eV": 0.38, "0 to 0.3 eV": 0.25, "0 to 1.5 eV": 0.18}, "shares_at_the_fermi_level_percent": {"Rh 4d": 53, "B 2p": 14, "C 2p": 14, "Er 5d": 12, "the rest": 7}, "states_at_the_fermi_level_per_eV_per_atom_of_its_element": {"Er 5d": 0.23, "Rh 4d": 0.52, "B 2p": 0.14, "C 2p": 0.27}}, "ground_state": {"method": "r²SCAN", "program": "our DFT code", "energy_above_hull_meV_per_atom": 15, "magnetic_order_without_4f_moments": "none"}, "notes_on_the_results": {"notes": ["Within 1.5 eV of the Fermi level the density of states, per eV and atom and averaged over about 0.1 eV, is highest (1.13) at −1.40 eV. It stays above half of that from −1.93 to −0.43 eV, which reaches beyond those 1.5 eV. Within 1.5 eV of the Fermi level it is lowest (0.14) at +1.15 eV."]}, "run_times": {"this_property": ["Our DFT code, r²SCAN single point with density of states (6 atoms, 10×10×10 k-mesh, 19×19×19 k-mesh for the density of states): 12 s on 16 vCPUs (AMD EPYC)."]}}